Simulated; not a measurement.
{"step": "Si–H + H on an anion → bare Si + H₂, in a cell of charge +1", "site": "a dangling bond on Si, backed by three Si (a centre of the Pb family)", "place": "0.9 Å into the Si from interface 1, Si(001) under SiO₂", "stack": "SiO₂ on Si(001)", "series": ["H that takes the H off one passivated site (at H132, a dangling bond on Si, backed by three Si (a centre of the Pb family)) in a stack of SiO₂ on Si(001), by that H", "the step X–H + H on an anion → bare X + H₂, in a cell of charge +1 (X is the site's own atom), at the dangling bonds in a stack of SiO₂ on Si(001)"], "model": "The clean cell has 258 atoms and is 12.2 × 12.2 Å in the plane. It repeats 18 Å of Si and 12 Å of amorphous SiO₂, with no vacuum. In the plane the Si has r²SCAN's lattice constant (a = 5.444 Å). The film is one small, fully bonded network of about 2.3 g/cm³, which stands in for the glass. The channel's atoms with one, two and three bonds to O number 2, 6 and 2 at interface 1, and 4, 5 and 2 at interface 2. The cell is one of 48 networks that were annealed by switching bonds under a model of springs, with six H atoms on chosen sorts of site. The learned potential PET-MAD relaxed the lowest, and r²SCAN chose among eight for a low energy, a clean gap, a small field in the channel and a usual density. The cell was aged until 47 anneals and pushes with PET-MAD proposed nothing that r²SCAN put 0.01 eV lower. r²SCAN then relaxed its atoms and its period. A real interface has many local structures, and this is only one.", "method": "Plane-wave PAW DFT in our DFT code, with waves that fade out about a cutoff of 510 eV and end at 561, the one k-point (¼, ¼, ¼) and 0.01 eV of Gaussian smearing. A model of springs sketched routes for this step, with its possible partners and the sides from which they meet. A learned potential followed those, and proposed 4 routes. The meta-GGA r²SCAN took a single point at each one's top, and relaxed the ends of the lowest 3, with all atoms free in a fixed lattice. It ran a climbing-image nudged elastic band of five inner images on 1 of them. The screened hybrid HSE06 then relaxed that route's ends and band again. The values in the double range-separated hybrid HISS are single points on HSE06's structures. A charge's periodic images are removed by this study's own solution of Komsa and Pasquarello's model for layered dielectrics. A band edge is the bulk's in the same functional, lined up by the potential in its layer. Every functional's start, top and end were solved with a search for lower electronic states. This is one step at one site of one model, and another mechanism can be lower. The energies have no vibrations, tunnelling or temperature.", "known_errors": "Against 10 measured activation energies of H₂'s reaction with dangling bonds and of the H's loss, with zero-point terms, HSE06 was 0.35 eV off on average (16% of their size). That missed our marks, but beat predicting no change between like cases. The others' mean misses were: HISS 0.36 eV (17%), r²SCAN 0.39 eV (18%). At the Si and Ge of a channel, its barriers counted from H₂ in the gas were on average 0.33 eV too low (21%), and its energies to free an H atom 0.48 eV too high (18%). Some of the measured barriers count from H₂ dissolved in the oxide, which could move that first error by 0.1 eV (6%) either way. Those are all in Si, SiGe, SiC or SiO₂, and no other material's, passivant's or step's energy was checked. This stack's HSE06 barrier for holes from Si into amorphous SiO₂, as a mean over its interfaces, is 0.74 eV (17%) under the median of 4 laboratories' measurements. This stack's HSE06 barrier for electrons from the valence edge of Si into amorphous SiO₂, as a mean over its interfaces, is 0.49 eV (12%) under the median of 2 laboratories' measurements. In 162 cases drawn at random, a wider search from another seed found a top over 0.1 eV lower in r²SCAN for 11, by up to 1.05 eV (65% of its barrier). In 124 cases, VASP's r²SCAN barrier on the same structures differed by 0.01 eV on average (0.9%). A site alone was relaxed once from the clean stack's structure, with no search for lower forms. ", "notes": ["In HSE06 and r²SCAN the end's H₂ is stretched, so it is bound to the site and not free.", "In HSE06 and r²SCAN an atom over 5 Å away moves by over 0.4 Å between the ends, so the energies may include a change in the stack itself.", "In r²SCAN another route's start, with the reactants placed otherwise, lies 0.44 eV under this one's, so the barrier from there is that much higher."], "conventions": "The reaction energy is the end's less the start's. Each is this route's own local minimum, with the reactants or the products side by side, and their lowest form can lie well under it. Atoms keep their numbers in the clean stack, but for added ones and the site's own H, which follow those, and z runs across the layers. Each near atom is given in one periodic image, so a bond may cross the cell's edge. An IAO charge is an atom's charge in our DFT code's intrinsic atomic orbitals. This thin cell's gap is wider than the bulk's, so it can hold a carrier on atoms that it would leave in a thick layer.", "bonds_in_HSE06": {"broken": ["Si125–H259", "O207–H260"], "formed": ["H259–H260"]}, "barrier_eV": {"HSE06": 0.98, "HISS": 1.14, "r²SCAN": 0.81}, "reverse_barrier_eV": {"HSE06": 0.48, "HISS": 0.57, "r²SCAN": 0.4}, "reaction_energy_eV": {"HSE06": 0.5, "HISS": 0.57, "r²SCAN": 0.41}, "eV over the neutral dangling bond alone, H₂ in the gas and a hole at the valence edge of Si": {"start": {"HSE06": -0.36, "HISS": -0.57, "r²SCAN": 0.04}, "top": {"HSE06": 0.62, "HISS": 0.57, "r²SCAN": 0.84}, "end": {"HSE06": 0.14, "HISS": 0.0, "r²SCAN": 0.44}}, "agreement_of_the_functionals": {"spread_of_the_barrier": "0.33 eV, or 34% of HSE06's barrier", "all_give_the_reaction_energy_one_sign": true}, "paths": {"HSE06": {"distance_along_it_angstrom": [0.0, 1.16, 2.06, 3.42, 4.44, 5.67, 6.79], "uncorrected_energy_eV": [0.0, 0.07, 1.01, 0.6, 0.62, 0.54, 0.54], "lengths_angstrom": {"Si125–H259": [1.5, 1.51, 1.75, 1.91, 1.94, 1.93, 1.91], "O207–H260": [0.97, 0.97, 1.47, 2.66, 3.24, 3.38, 2.81], "H259–H260": [2.91, 1.96, 0.91, 0.79, 0.78, 0.79, 0.79]}}, "r²SCAN": {"distance_along_it_angstrom": [0.0, 0.78, 1.48, 2.1, 2.9, 3.73, 4.59], "uncorrected_energy_eV": [0.0, 0.03, 0.13, 0.84, 0.59, 0.5, 0.45], "lengths_angstrom": {"Si125–H259": [1.5, 1.5, 1.52, 1.75, 2.03, 1.97, 1.96], "O207–H260": [0.97, 0.97, 0.99, 1.46, 2.18, 2.7, 2.76], "H259–H260": [2.88, 2.23, 1.67, 0.91, 0.77, 0.78, 0.78]}}}, "hydrogen's_vibrations_in_r²SCAN": {"moving_atoms_with_all_others_held": ["H259", "H260"], "harmonic_modes_per_cm": {"start": [324, 598, 641, 1111, 2080, 3572], "top": ["314i", 445, 898, 987, 1248, 2013], "end": [215, 301, 318, 426, 814, 3792]}, "zero_point_energy_to_add_eV": {"barrier": {"H": -0.17, "D": -0.12}, "reverse_barrier": {"H": -0.017, "D": -0.012}, "reaction_energy": {"H": -0.153, "D": -0.108}}}, "rates": {"about": "Estimates as (kT/h) exp(−barrier/kT), with any zero-point term above, and with no entropy or tunnelling. They are for atoms that already lie as at that end, so the supply of a reactant isn't in them. A barrier under 0.15 eV has none, nor has a path with no top between its ends, or an end that is held or that lies over a dip. The isotope ratio is from the harmonic partition functions of the modes above. An error of 0.1 eV is a factor of 18 at 125 °C, and of 6 at 400 °C.", "forward at 125 °C": {"log10_per_second": {"HSE06": 2.7, "HISS": 0.6, "r²SCAN": 4.8}, "spread_in_decades": 4.2, "rate_over_that_with_D_for_every_moving_H": 5.0}, "forward at 400 °C": {"log10_per_second": {"HSE06": 7.1, "HISS": 5.9, "r²SCAN": 8.4}, "spread_in_decades": 2.5, "rate_over_that_with_D_for_every_moving_H": 2.8}, "reverse at 125 °C": {"log10_per_second": {"HSE06": 7.1, "HISS": 5.9, "r²SCAN": 8.1}, "spread_in_decades": 2.2, "rate_over_that_with_D_for_every_moving_H": 2.1}, "reverse at 400 °C": {"log10_per_second": {"HSE06": 9.7, "HISS": 9.0, "r²SCAN": 10.3}, "spread_in_decades": 1.3, "rate_over_that_with_D_for_every_moving_H": 1.9}}, "electrons_in_HSE06": {"gap of Si, eV": 1.13, "start": {"iao_charges": {"H259": -0.1, "H260": 0.45, "Si125": -0.01, "O207": -0.75}}, "top": {"iao_charges": {"H259": -0.12, "H260": 0.26, "Si125": 0.14, "O207": -0.84}, "localised orbitals over the valence edge of Si": [{"eV": 0.76, "spin": "both", "filling": 0.0, "largest_shares": {"Si125": 0.29, "H260": 0.11, "H259": 0.1, "Si115": 0.06}}]}, "end": {"iao_charges": {"H259": 0.1, "H260": 0.11, "Si125": 0.12, "O207": -0.92}, "localised orbitals over the valence edge of Si": [{"eV": 0.92, "spin": "both", "filling": 0.0, "largest_shares": {"Si125": 0.3, "H259": 0.06, "H260": 0.06}}]}}, "ends_in_HSE06": {"start": [{"atom": "H259", "bonds_angstrom": {"Si125": 1.498}}, {"atom": "H260", "bonds_angstrom": {"O207": 0.969}}, {"atom": "Si125", "bonds_angstrom": {"H259": 1.498, "Si115": 2.336, "Si131": 2.383, "Si114": 2.387}, "bond_angles_degrees": [103.3, 106.5, 106.6, 106.7, 108.4, 124.2]}, {"atom": "O207", "bonds_angstrom": {"H260": 0.969, "Si166": 1.751, "Si148": 1.873}, "bond_angles_degrees": [107.7, 116.2, 135.2]}], "end": [{"atom": "H259", "bonds_angstrom": {"H260": 0.788}}, {"atom": "H260", "bonds_angstrom": {"H259": 0.788}}, {"atom": "Si125", "bonds_angstrom": {"Si115": 2.325, "Si114": 2.378, "Si131": 2.417}, "bond_angles_degrees": [108.8, 113.6, 130.9]}, {"atom": "O207", "bonds_angstrom": {"Si166": 1.632, "Si148": 1.649}, "bond_angles_degrees": [143.3]}]}, "near_atoms_in_HSE06_angstrom": {"start": {"H260": [-0.39, -0.56, 1.53], "H259": [0.95, 0.73, -0.7], "O207": [-0.64, -1.32, 0.98], "Si125": [0.47, 1.96, -1.41], "Si148": [0.89, -2.38, 0.77], "Si166": [-2.34, -1.51, 0.65], "O196": [-2.8, -0.29, -0.25], "O232": [1.77, -1.52, 1.8], "Si124": [1.72, -2.6, -1.47], "Si114": [-1.33, 1.28, -2.82], "O251": [-0.12, 3.07, 1.71], "O256": [-2.34, -2.87, -0.15], "Si131": [0.32, 3.68, 0.24], "O176": [0.4, -3.78, 1.39], "O180": [2.23, 2.12, 2.41], "O247": [-3.09, -1.63, 2.05], "O193": [0.14, 1.6, 3.88], "Si115": [2.15, 2.55, -2.93], "Si123": [-2.01, -3.53, -1.62], "Si118": [3.33, -1.21, -2.68], "O231": [1.71, 4.44, 0.57], "O202": [4.45, 1.46, -1.28], "O220": [0.05, -0.92, 4.74], "O183": [-0.75, 4.8, -0.26], "O177": [-0.51, -3.23, 3.79], "Si138": [-0.42, -4.41, 2.69]}, "top, those over 0.1 Å from the start": {"H260": [0.0, 0.0, 0.0], "H259": [0.51, 0.62, -0.42], "O207": [-0.54, -1.18, 0.68], "Si125": [0.3, 2.03, -1.44], "Si148": [0.8, -2.26, 0.77], "Si166": [-2.22, -1.44, 0.62], "Si114": [-1.42, 1.25, -2.87], "O176": [0.28, -3.66, 1.4], "O247": [-2.97, -1.56, 2.04], "O193": [0.21, 1.65, 3.94], "Si115": [2.13, 2.46, -2.87]}, "end, those over 0.1 Å from the start": {"H260": [0.68, 0.78, -0.37], "H259": [1.32, 0.78, -0.83], "O207": [-0.62, -1.41, 0.82], "Si125": [0.36, 2.24, -1.59], "Si148": [0.77, -2.29, 0.81], "Si166": [-2.24, -1.51, 0.65], "O251": [-0.07, 2.98, 1.65], "O256": [-2.57, -2.83, -0.2]}}, "run_times": ["r²SCAN relaxation in our DFT code (258 atoms): 66 s on 16 vCPUs (AMD EPYC).", "r²SCAN single point with a search for lower states in our DFT code, 5 runs (257 to 259 atoms): 119 to 318 s each on 16 vCPUs (AMD EPYC, AMD EPYC 9755, Intel Xeon).", "sketches of the reaction's routes from a model of springs: 3 s on 2 vCPUs (Intel Xeon).", "searches for saddles and their ends with a learned potential, and not DFT (259 atoms): 31 s on one shared H100.", "r²SCAN single point in our DFT code, 4 runs (259 atoms): 42 to 122 s each on 16 vCPUs (AMD EPYC, Intel Xeon).", "r²SCAN relaxation of a reaction's end in our DFT code, 7 runs (257 to 259 atoms): 70 to 288 s each on 16 vCPUs (AMD EPYC, Intel Xeon).", "r²SCAN elastic band in our DFT code (259 atoms): 1,884 s on 16 vCPUs (AMD EPYC 9755).", "HSE06 relaxation in our DFT code (258 atoms): 20 s on one H100.", "HSE06 single point with a search for lower states in our DFT code, 2 runs (257 to 258 atoms): 34 to 38 s each on one H200.", "HSE06 relaxation of a reaction's end in our DFT code, 2 runs (259 atoms): 354 to 475 s each on 16 vCPUs (AMD EPYC, Intel Xeon).", "HSE06 elastic band in our DFT code (259 atoms): 3,741 s on 32 vCPUs (AMD EPYC 9755).", "HSE06 single point with a search for lower states in our DFT code, 3 runs (259 atoms): 34 to 35 s each on one H100.", "HSE06 relaxation of a reaction's end in our DFT code (257 atoms): 24 s on one H200.", "HISS single point with a search for lower states in our DFT code, 3 runs (259 atoms): 49 to 50 s each on one H100.", "HISS single point with a search for lower states in our DFT code, 2 runs (257 to 258 atoms): 60 to 65 s each on one H200.", "r²SCAN displacements of hydrogen in our DFT code, 3 runs (259 atoms): 276 to 750 s each on 16 vCPUs (AMD EPYC, AMD EPYC 9755, Intel Xeon)."]}